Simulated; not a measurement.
{"material": "amorphous Si₆₅Mg₃₅ oxide", "family": "silicate glasses and oxynitrides", "design": {"base": "Si", "second": "Mg", "second_percent": 35, "third": null, "third_percent": 0, "fourth": null, "fourth_percent": 0, "nitrogen": 0}, "nominal_atomic_percent": {"Mg": 13.21, "O": 62.26, "Si": 24.53}, "method": "One cell of this glass, which learned potentials quenched from the melt and DFT then relaxed. One cell's values scatter about the glass's. Springs kept the hot anions from pairing. So fast a quench leaves more disorder than a real glass has, and the composition may really crystallise or unmix. VASP then calculated the cells in r²SCAN+rVV10 at one k-point, without spin. A cell counts as relaxed if no force is over 0.15 eV/Å. A learned potential proposes how the ions follow a strain or a field, and directions in which it slides are pinned. That can leave one cell's modulus a fifth too high. The moduli are Voigt's averages, an upper bound. Neighbours are counted within 1.32 times the cation's usual distance to its three nearest anions, and their means are over the cations. The mean bond length averages each kind of bond's median. The formation energy is from the elements' crystals and molecules, whose runs had their own cutoff and k-meshes, with no correction. The electrons' responses are plain r²SCAN's. The spectrum is of independent electrons on a finer mesh, with the empty bands raised by HSE06's shift. Tauc's line is fitted where α is 30,000 to 200,000 per cm, and no gap is given where it ends well below the cells' lowest transitions. The index is at 633 nm, from ε∞ in a finite field, with that spectrum's dispersion.", "check_against_measurements": {"summary": "Against measurements on dense films and bulk glasses of oxides and oxynitrides, this method's mean error, and its root-mean-square error in a change, were: density 1% low and 5% (45 cases); Young's modulus 18% low and 21% (29 cases); index 1% high and 3% (34 cases); dielectric constant κ 3% low and 37% (76 cases); Tauc gap 13% low and 23% (31 cases, and 1 with no value). Over amorphous materials of all sorts, they were 1% high and 2% for 50 bond lengths, and 1% high and 13% for 53 coordination numbers. No formation energy or thermal conductivity was compared.", "properties": {"density": {"bar": "met", "least_change_taken_as_resolved": "12%"}, "Young's modulus": {"bar": "missed, with an error in a change of 21% (23% among films), against a bar of 11% and 64% for predicting no change", "least_change_taken_as_resolved": "26%"}, "refractive index": {"bar": "missed, with an error in a change of 4.1% among films, against a bar of 3.5% and 19% for predicting no change", "least_change_taken_as_resolved": "7%"}, "dielectric constant κ": {"bar": "missed, with an error in a change of 37% (45% among films), against a bar of 15% and 90% for predicting no change", "least_change_taken_as_resolved": "57%"}, "Tauc gap": {"bar": "missed, with an error in a change of 23%, against a bar of 9% and 39% for predicting no change", "least_change_taken_as_resolved": "26%"}, "mean bond length": {"bar": "missed, with an error in a change of 2.7% among films, against a bar of 2% and 22% for predicting no change", "least_change_taken_as_resolved": "4%"}, "mean coordination number": {"bar": "missed, with an error in a change of 13% (15% among films), against a bar of 10% and 69% for predicting no change", "least_change_taken_as_resolved": "17%"}}}, "atoms_in_the_cell": {"Mg": 13, "O": 61, "Si": 24}, "density_g_per_cm3": 2.624, "youngs_modulus_gpa": 87.735, "mean_coordination": 4.27, "mean_bond_length_angstrom": 1.78, "formation_energy_ev_per_atom": -2.974, "static_dielectric_constant": 6.038, "refractive_index": 1.556, "tauc_gap_ev": 6.253, "bulk_modulus_gpa": 60.821, "shear_modulus_gpa": 34.827, "electronic_dielectric_constant": 2.391, "hse06_gap_between_levels_at_gamma_ev": 5.683, "failures": [], "structure_from_the_learned_potential": {"cubic_cell_side_angstrom": 10.779, "positions_angstrom": {"Mg": [[2.369, 0.818, 9.278], [2.604, 9.839, 6.431], [5.057, 1.212, 1.651], [9.961, 0.514, 10.601], [0.054, 3.74, 10.661], [2.787, 2.063, 4.267], [1.118, 8.36, 0.851], [3.051, 5.134, 5.967], [4.018, 9.604, 0.174], [10.671, 7.201, 9.308], [7.429, 4.959, 2.743], [10.118, 6.047, 2.548], [4.69, 6.464, 4.064]], "O": [[4.478, 7.793, 9.734], [9.747, 9.714, 3.698], [2.636, 6.382, 4.491], [0.935, 7.325, 2.539], [8.377, 6.204, 1.561], [0.152, 7.575, 4.875], [8.242, 8.845, 1.71], [5.41, 4.957, 2.973], [8.44, 8.536, 5.526], [9.265, 8.171, 8.441], [7.95, 2.152, 7.938], [3.328, 0.838, 0.557], [0.913, 10.708, 0.45], [6.101, 9.983, 5.424], [6.004, 6.036, 8.438], [9.981, 7.762, 0.252], [2.896, 8.093, 7.323], [7.002, 1.508, 0.66], [4.52, 10.382, 3.261], [1.804, 4.493, 7.56], [7.665, 10.065, 7.508], [1.489, 0.409, 7.535], [1.374, 3.351, 3.898], [4.916, 5.853, 5.958], [7.097, 10.476, 3.221], [4.925, 3.297, 0.825], [5.606, 2.014, 6.867], [5.568, 5.581, 0.042], [6.033, 0.771, 9.134], [9.424, 2.389, 0.095], [7.165, 7.598, 10.399], [1.751, 7.769, 9.784], [7.563, 5.693, 6.345], [1.313, 2.394, 1.45], [0.316, 4.652, 1.641], [3.615, 4.441, 9.497], [10.224, 5.427, 6.512], [3.45, 0.748, 5.751], [2.378, 8.959, 4.288], [2.904, 8.983, 1.659], [8.032, 3.194, 2.36], [6.272, 7.921, 6.878], [1.489, 2.757, 9.629], [10.301, 3.141, 7.772], [10.687, 5.255, 9.214], [5.724, 10.201, 0.625], [10.001, 10.694, 8.601], [8.151, 10.248, 10.083], [3.224, 9.877, 9.213], [0.049, 9.637, 6.192], [9.816, 1.152, 6.294], [3.548, 3.293, 5.703], [8.924, 5.517, 4.073], [2.114, 0.411, 2.901], [5.662, 8.052, 3.626], [9.098, 0.628, 1.827], [4.323, 2.413, 3.045], [2.93, 4.476, 2.077], [8.672, 3.459, 5.706], [5.997, 3.371, 9.201], [3.379, 2.239, 8.09]], "Si": [[3.007, 9.803, 3.027], [5.83, 6.845, 9.829], [8.427, 7.566, 0.725], [1.557, 7.469, 4.015], [5.86, 9.6, 3.856], [1.456, 3.781, 2.382], [8.404, 2.107, 1.323], [9.951, 8.853, 5.068], [6.382, 2.104, 8.269], [10.767, 0.165, 7.152], [0.122, 4.633, 7.756], [8.864, 5.084, 5.602], [3.021, 8.297, 8.895], [7.131, 9.123, 6.311], [9.119, 2.481, 6.886], [8.557, 10.093, 2.648], [1.894, 0.905, 1.313], [4.016, 2.032, 6.551], [8.723, 9.615, 8.638], [4.414, 3.854, 2.326], [6.725, 0.208, 10.475], [5.048, 4.164, 10.236], [6.161, 6.313, 6.85], [2.547, 3.516, 8.72]]}}, "structure_relaxed_by_dft": {"cubic_cell_side_angstrom": 10.756, "positions_angstrom": {"Mg": [[2.349, 0.813, 9.255], [2.617, 9.815, 6.413], [5.042, 1.207, 1.653], [9.944, 0.521, 10.571], [0.053, 3.736, 10.64], [2.766, 2.055, 4.268], [1.116, 8.328, 0.838], [3.046, 5.13, 5.955], [4.0, 9.587, 0.163], [10.644, 7.173, 9.28], [7.408, 4.959, 2.746], [10.082, 6.04, 2.533], [4.677, 6.456, 4.058]], "O": [[4.464, 7.777, 9.711], [9.742, 9.699, 3.692], [2.634, 6.363, 4.473], [0.926, 7.31, 2.53], [8.344, 6.196, 1.554], [0.142, 7.542, 4.867], [8.227, 8.836, 1.707], [5.397, 4.945, 2.98], [8.398, 8.516, 5.499], [9.242, 8.145, 8.413], [7.95, 2.143, 7.94], [3.328, 0.833, 0.556], [0.915, 10.689, 0.432], [6.068, 9.975, 5.42], [5.99, 6.011, 8.43], [9.963, 7.749, 0.247], [2.892, 8.058, 7.286], [6.989, 1.502, 0.67], [4.507, 10.364, 3.247], [1.814, 4.481, 7.55], [7.652, 10.056, 7.492], [1.494, 0.423, 7.492], [1.358, 3.352, 3.9], [4.909, 5.838, 5.946], [7.091, 10.466, 3.224], [4.923, 3.283, 0.837], [5.613, 2.021, 6.852], [5.561, 5.576, 0.059], [6.017, 0.758, 9.123], [9.404, 2.393, 0.084], [7.149, 7.603, 10.368], [1.741, 7.743, 9.752], [7.556, 5.702, 6.344], [1.309, 2.398, 1.444], [0.307, 4.651, 1.633], [3.618, 4.426, 9.487], [10.209, 5.409, 6.499], [3.461, 0.737, 5.735], [2.365, 8.939, 4.282], [2.889, 8.965, 1.648], [8.02, 3.204, 2.362], [6.247, 7.917, 6.892], [1.485, 2.743, 9.61], [10.306, 3.11, 7.728], [10.661, 5.228, 9.195], [5.709, 10.165, 0.638], [9.993, 10.67, 8.584], [8.145, 10.232, 10.066], [3.209, 9.853, 9.176], [0.035, 9.597, 6.19], [9.772, 1.129, 6.262], [3.536, 3.288, 5.692], [8.9, 5.522, 4.064], [2.101, 0.413, 2.896], [5.656, 8.039, 3.625], [9.092, 0.637, 1.822], [4.297, 2.4, 3.046], [2.92, 4.473, 2.072], [8.637, 3.456, 5.695], [6.003, 3.362, 9.195], [3.387, 2.225, 8.076]], "Si": [[2.994, 9.782, 3.018], [5.818, 6.834, 9.814], [8.406, 7.559, 0.72], [1.548, 7.449, 4.009], [5.847, 9.593, 3.849], [1.443, 3.779, 2.38], [8.393, 2.115, 1.323], [9.92, 8.822, 5.058], [6.379, 2.092, 8.263], [10.744, 0.163, 7.126], [0.132, 4.609, 7.734], [8.845, 5.08, 5.593], [3.014, 8.267, 8.862], [7.103, 9.112, 6.302], [9.096, 2.467, 6.862], [8.55, 10.083, 2.645], [1.888, 0.909, 1.308], [4.023, 2.027, 6.533], [8.709, 9.595, 8.62], [4.4, 3.844, 2.332], [6.712, 0.198, 10.467], [5.052, 4.154, 10.226], [6.148, 6.306, 6.844], [2.554, 3.5, 8.707]]}}, "run_times": ["melt and quench on the learned potential PET-MAD-S 1.6 (with VASP's single points, to correct its pressure), 6 runs (98 to 101 atoms): 5,406 to 7,275 s each on 4 vCPUs (AMD EPYC).", "r²SCAN+rVV10 relaxation in VASP, 6 runs (98 to 101 atoms): 171 to 819 s each on 16 vCPUs (AMD EPYC, Intel Xeon).", "r²SCAN response to a field in VASP, 4 runs (98 to 101 atoms): 631 to 1,241 s each on 16 vCPUs (AMD EPYC, Intel Xeon).", "r²SCAN+rVV10 force constants in VASP, 4 runs (98 to 101 atoms): 439 to 648 s each on 16 vCPUs (AMD EPYC).", "r²SCAN+rVV10 elastic constants in VASP, 6 runs (98 to 101 atoms): 573 to 775 s each on 16 vCPUs (AMD EPYC, Intel Xeon).", "HSE06 levels in VASP, 4 runs (98 to 101 atoms): 84 to 129 s each on 16 vCPUs (AMD EPYC, Intel Xeon).", "r²SCAN optical spectrum in VASP, 4 runs (98 to 101 atoms): 299 to 518 s each on 16 vCPUs (AMD EPYC, Intel Xeon)."]}